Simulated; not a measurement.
{"subject": "Segregation of B in place of Si to the coincidence interface of Si-terminated CoSi2(111) with Si-terminated 3C-SiC(111)", "series": ["Guests in place of Si at the coincidence interface of Si-terminated CoSi2(111) with Si-terminated 3C-SiC(111), in which the guest changes", "B in place of Si at the interfaces of CoSi2 (fluorite), in which the other material or the faces that meet changes"], "method": "Plane-wave PAW r²SCAN in our DFT code, at a cutoff of 510 eV, with no spin–orbit coupling, zero-point energy or entropy. The periodic cell has 212 sites and one guest for every 1.10 nm² of the interface, 11.3 Å from its images. Its size is fixed, and its second interface, whose atoms are held, is 12.5 Å away across the CoSi2. The learned potential PET-MAD proposed forms at the interface from 60 starts. r²SCAN relaxed 8 of those forms, mostly the likeliest to be lowest. The perfect crystal, in a cell of 96 sites, was searched likewise. Throughout, the perfect crystal included, the guest replaces one Si atom. It may prefer another sort of site, which isn't compared here. A guest beside a vacancy wasn't tried, and a large one may lie lower there. Nor was it tried on the sites of the SiC or inside that, where it may lie lower. Relaxations ran to 0.015 eV/Å, looser than the program's default, on 4 k-points with a Gaussian smearing of 0.25 eV. Each energy is a single point on 25 k-points, at a smearing of 0.15 eV, with a search for lower electronic states, extrapolated to no smearing. In those the program solves a few k-points and interpolates to the rest, which isn't its default, and the search's trials take a coarser mesh. The other cells' meshes are about as dense. The other methods are such single points on r²SCAN's lowest structures, scaled to their own volume of CoSi2: PBEsol (390 eV, lengths × 0.9993) and RPBE (390 eV, lengths × 1.0144). Neighbours are an element's atoms up to 1.25 times as far as its nearest. A segregation energy is a form's energy less that of the guest's lowest form in the perfect crystal, so a negative one means that the interface binds it. Whether the guest would dissolve or precipitate isn't tested.", "known_errors": "In our tests on 6 cases at interfaces, twice the area moved the lowest segregation energy by 0.04 eV on average (8% of the mean size, and at most 0.11 eV), and the change in the work of separation by 0.07 eV on average (8% of the mean size, and at most 0.18 eV). Harder searches on other potentials found a form over 0.05 eV lower, in the bulk or at the interface, in none of 20 random cases, and on the faces in 4 of 20. None of those tests had a compound wire or SiO2. ", "lab_check": "Too few measurements could be compared to pass or fail our segregation energies at interfaces. Against the only one, a loosely measured enthalpy at Al's interface with Al₂O₃, r²SCAN bound the guest too weakly, by 57% of the measured size.", "clean_interface": {"method": "r²SCAN", "surface_cells_of_wire_and_partner": [9, 13], "angle_between_their_shortest_lattice_vectors_deg": 13.9, "wire_strain_percent": 0, "partner_principal_strains_percent": [1.5, 1.5], "wire_thickness_A": 12.5, "partner_thickness_A": 10.2, "wire_atoms_in_a_full_layer": 27, "wire_atoms_added_at_the_interface": 0, "wires_outer_layers": [{"atoms": 27, "spacing_from_the_partners_first_layer_A": 2.81}], "pairs_across_the_interface": {"Co-C": {"shortest_A": 3.48}, "Co-Si": {"shortest_A": 2.53, "within_2.84_A": {"pairs_per_nm2": 5.4, "mean_A": 2.58}}, "Si-C": {"shortest_A": 2.94}, "Si-Si": {"shortest_A": 2.36, "within_2.66_A": {"pairs_per_nm2": 8.2, "mean_A": 2.46}}}, "a_layer_of_the_wire": "It has 3 planes, over which its values are means. The outermost plane is 2.18 Å from the partner's first layer.", "work_of_separation_J_m2": 2.98, "work_of_parting_one_layer_within_the_wire_J_m2": 3.09, "found_by": "learned potentials' searches over translations and the number of the wire's formula units, with the lowest forms relaxed in r²SCAN. The orientation and termination were chosen, and the interface was kept sharp."}, "in_the_perfect_crystal": [{"form": "in place of Si", "r²SCAN": {"site_without_the_guest": {"neighbours": "4 Co at a mean 2.30 Å and 6 Si at a mean 2.66 Å", "Voronoi_volume_A3": 13.5}, "guest_off_that_site_A": 0.49, "guest_to_neighbours_A": {"Co": [1.98, 2.11, 2.11, 2.12], "Si": [2.33, 2.33, 2.33]}, "guest_Voronoi_volume_A3": 10.9, "largest_move_of_the_host_A": 0.44, "guest_Bader_charge_e": -0.28}}], "at_the_interface": [{"form": "in place of Si, 0.9 Å from the plane", "such_places_per_nm2": 0.91, "r²SCAN": {"site_without_the_guest": {"neighbours": "4 Co at a mean 2.35 Å and 6 Si at a mean 2.64 Å", "Voronoi_volume_A3": 13.4}, "guest_off_that_site_A": 1.46, "guest_to_neighbours_A": {"Si": [2.03, 2.22, 2.22, 2.22], "Co": [2.27, 2.27, 2.27]}, "guest_Voronoi_volume_A3": 11.3, "largest_move_of_the_host_A": 0.23, "guest_Bader_charge_e": -1.01, "segregation_energy_eV": -1.02}}, {"form": "in place of Si, 2.3 Å from the plane", "such_places_per_nm2": 0.91, "r²SCAN": {"site_without_the_guest": {"neighbours": "4 Co at a mean 2.29 Å and 6 Si at a mean 2.60 Å", "Voronoi_volume_A3": 12.8}, "guest_off_that_site_A": 0.9, "guest_to_neighbours_A": {"Co": [2.06, 2.09, 2.12, 2.16], "Si": [2.14, 2.16, 2.17]}, "guest_Voronoi_volume_A3": 10.1, "largest_move_of_the_host_A": 0.8, "guest_Bader_charge_e": -0.71, "segregation_energy_eV": -0.93}}, {"form": "in place of Si, 1.1 Å from the plane", "such_places_per_nm2": 2.72, "r²SCAN": {"site_without_the_guest": {"neighbours": "3 Co at a mean 2.19 Å and 6 Si at a mean 2.68 Å", "Voronoi_volume_A3": 13.2}, "guest_to_neighbours_A": {"Co": [2.01, 2.03, 2.07], "Si": [2.36, 2.38, 2.42, 2.76, 2.81]}, "guest_Voronoi_volume_A3": 12.0, "largest_move_of_the_host_A": 0.15, "guest_Bader_charge_e": -0.26, "segregation_energy_eV": -0.92}}, {"form": "in place of Si, 1.0 Å from the plane", "such_places_per_nm2": 2.72, "r²SCAN": {"site_without_the_guest": {"neighbours": "3 Co at a mean 2.25 Å, 4 Si at a mean 2.55 Å and 2 C at a mean 3.29 Å", "Voronoi_volume_A3": 13.8}, "guest_off_that_site_A": 0.34, "guest_to_neighbours_A": {"Co": [1.96, 2.03, 2.27], "Si": [2.15, 2.17, 2.6]}, "guest_Voronoi_volume_A3": 11.6, "largest_move_of_the_host_A": 0.35, "guest_Bader_charge_e": -0.6, "segregation_energy_eV": -0.84}}, {"form": "in place of Si, 2.5 Å from the plane", "such_places_per_nm2": 2.72, "r²SCAN": {"site_without_the_guest": {"neighbours": "4 Co at a mean 2.32 Å and 6 Si at a mean 2.61 Å", "Voronoi_volume_A3": 13.0}, "guest_off_that_site_A": 0.47, "guest_to_neighbours_A": {"Co": [2.06, 2.11, 2.12, 2.2], "Si": [2.14, 2.18, 2.2]}, "guest_Voronoi_volume_A3": 10.3, "largest_move_of_the_host_A": 0.88, "guest_Bader_charge_e": -0.64, "segregation_energy_eV": -0.8}}, {"form": "in place of Si, 1.1 Å from the plane (the roomiest site)", "such_places_per_nm2": 2.72, "r²SCAN": {"site_without_the_guest": {"neighbours": "3 Co at a mean 2.28 Å and 4 Si at a mean 2.50 Å", "Voronoi_volume_A3": 14.6}, "guest_off_that_site_A": 0.33, "guest_to_neighbours_A": {"Co": [1.98, 2.08, 2.47], "Si": [2.11, 2.21, 2.41]}, "guest_Voronoi_volume_A3": 12.5, "largest_move_of_the_host_A": 0.33, "guest_Bader_charge_e": -0.73, "segregation_energy_eV": -0.68}}, {"form": "in place of Si, 2.5 Å from the plane (the tightest site)", "such_places_per_nm2": 0.91, "r²SCAN": {"site_without_the_guest": {"neighbours": "4 Co at a mean 2.31 Å and 6 Si at a mean 2.59 Å", "Voronoi_volume_A3": 12.8}, "guest_to_neighbours_A": {"Co": [2.08, 2.33, 2.33, 2.33], "Si": [2.47, 2.47, 2.48, 2.6, 2.6, 2.61]}, "guest_Voronoi_volume_A3": 12.0, "largest_move_of_the_host_A": 0.07, "guest_Bader_charge_e": -0.21, "segregation_energy_eV": -0.02}}], "lowest_form": {"segregation_energy_eV": {"r²SCAN": -1.02, "PBEsol": -0.67, "RPBE": -0.87}, "agreement": "The methods agree on the sign. In r²SCAN, PBEsol and RPBE the interface binds the guest. They span 0.35 eV, or 34% of the largest.", "second_code": "On the same structures and the relaxations' k-points, VASP's r²SCAN differs from our DFT code's by -0.017 eV, or 1.7% of the value."}, "cohesion": {"method": "The cell is parted between its two materials by 13 Å of vacuum, with a dipole correction, and relaxed. The change in the work of separation is the guest's energy on the faces less that in its lowest form at the interface (Rice and Wang's measure), so a positive one strengthens it and a negative one embrittles it. This is ideal brittle parting, with no plasticity, and it matters only as far as the guest gathers there. r²SCAN relaxed 13 forms on the faces, all but one from the potential. The two materials stay joined at the cell's second interface.", "lab_check": "This sort missed its lab check, of the sign of a guest's effect on adhesion. With the guest in the lowest form that counted on either face, r²SCAN (in some cases r²SCAN+rVV10) had the right sign in 12 of 13 cases where it lowers a measured adhesion, and in 6 of 11 where it raises one (3 of 11 before we found values on oxides' faces unsound, and stopped counting them). With the guest kept on the wire's face those were 9 of 13 and 9 of 11. Most of the measurements are loose, and a bare face can be far more reactive than a real one.", "doubts": ["Some of these results are doubtful; see the notes after them."], "with_the_guest_on_the_face_of_the_wire": {"form": "in place of Si, 3.7 Å beneath the outermost plane of the face of CoSi2", "r²SCAN": {"site_without_the_guest": {"neighbours": "4 Co at a mean 2.31 Å and 6 Si at a mean 2.67 Å", "Voronoi_volume_A3": 13.6}, "guest_off_that_site_A": 0.73, "guest_to_neighbours_A": {"Co": [1.98, 2.03, 2.03, 2.03], "Si": [2.33, 2.37, 2.39]}, "guest_Voronoi_volume_A3": 10.1, "largest_move_of_the_host_A": 1.03, "guest_Bader_charge_e": -0.24, "change_in_work_function_eV": -0.12, "segregation_energy_eV": -0.78}, "change_in_work_of_separation_eV_per_guest": {"r²SCAN": 0.23, "PBEsol": -0.01, "RPBE": 0.25}, "at_this_coverage": {"r²SCAN": {"J_m2": 0.03, "percent_of_the_clean_work": 1.1}}, "agreement": "In r²SCAN and RPBE it raises the work of this parting, which isn't the easiest. In PBEsol the value is within 0.05 eV of zero. They span 0.26 eV, or 104% of the largest."}, "with_the_guest_on_the_face_of_the_other_material": {"form": "1.0 Å beyond the outermost plane of the face of SiC, with one Si site left empty on the other face", "r²SCAN": {"site_without_the_guest": {"neighbours": "3 Co at a mean 2.27 Å and 3 Si at a mean 2.62 Å"}, "guest_to_neighbours_A": {"C": [1.79], "Si": [1.99, 1.99, 1.99]}, "largest_move_of_the_host_A": 0.24, "guest_Bader_charge_e": -1.1, "change_in_work_function_eV": 0.04, "segregation_energy_eV": -0.86}, "change_in_work_of_separation_eV_per_guest": {"r²SCAN": 0.16, "PBEsol": -0.25, "RPBE": -0.16}, "at_this_coverage": {"r²SCAN": {"J_m2": 0.02, "percent_of_the_clean_work": 0.8}}, "agreement": "The methods disagree on the sign. In PBEsol and RPBE it lowers the work of separation of the interface. In r²SCAN it raises the work of separation of the interface. They span 0.41 eV, or 164% of the largest."}, "notes_on_the_results": {"doubts": ["In r²SCAN, PBEsol and RPBE, on the faces, the cell without the guest is magnetic, and the guest can change its moments."]}}, "structure": {"about": "The lowest form at the interface, relaxed in r²SCAN, in Å, from the guest outwards. The interface is normal to z.", "cell": [[11.276, 0.0, 0.0], [-5.638, 9.765, 0.0], [0.0, 0.0, 22.622]], "atoms": "B 0.00 0.00 0.00; Si 0.00 0.00 2.03; Si -0.19 -2.20 -0.22; Si 2.00 0.93 -0.22; Si -1.81 1.27 -0.22; Co 0.17 2.12 -0.78; Co -1.93 -0.91 -0.78; Co 1.75 -1.21 -0.78; C 1.25 1.29 2.66; C -1.74 0.44 2.66; C 0.49 -1.73 2.66; Si 2.98 0.81 2.01; Si -2.19 2.17 2.01; Si -0.79 -2.98 2.01; Si -3.00 -0.83 1.98; Si 0.79 3.01 1.99; Si 2.21 -2.19 1.99; Si 0.03 2.18 -3.10; Si -1.90 -1.07 -3.10; Si 1.88 -1.12 -3.10; Co 0.00 0.00 -3.81; Si -1.78 3.25 -1.61; Si -1.93 -3.17 -1.61; Si 3.71 -0.09 -1.61; Si 1.92 3.33 -1.63; Si 1.92 -3.33 -1.63; Si -3.85 0.00 -1.64; Si 0.13 4.26 -0.19; Si -3.75 -2.01 -0.19; Si 3.62 -2.24 -0.19; Co -0.03 -4.31 -0.97; Co 3.75 2.13 -0.98; Co -3.72 2.18 -0.97; C -2.57 -2.57 2.58; C -0.94 3.51 2.58; C 3.51 -0.94 2.58; Si 1.28 1.28 4.53; Si -1.75 0.47 4.53; Si 0.47 -1.75 4.53; Si -1.86 1.10 -4.65; Si 1.88 1.06 -4.65; Si -0.02 -2.16 -4.65; Si -3.75 2.18 -3.20; Si 3.77 2.16 -3.20; Si -0.01 -4.34 -3.20; Co -1.86 3.28 -3.87; C -4.74 -0.26 2.59; C 2.14 4.23 2.59; Co 3.77 -0.03 -3.87; Co -1.91 -3.26 -3.87; C 2.59 -3.97 2.59; C -0.47 1.76 5.11; C 1.76 -0.48 5.11; C -1.29 -1.29 5.11; C -3.91 2.73 2.62; C 4.32 2.02 2.62; C -0.41 -4.75 2.62; Co 1.90 3.28 -3.91; Co -3.79 0.00 -3.91; Co 1.89 -3.28 -3.91; Co 5.52 -1.15 -0.63; Si -5.61 1.12 -0.28; Si 5.25 -1.46 1.84; Si -0.90 3.51 4.48; Si -2.59 -2.53 4.48; Si 3.49 -0.98 4.48; Si -3.80 4.35 -0.28; Si -5.22 1.49 2.02; Co 3.88 -4.41 -0.63; Si 0.00 0.00 -6.14; C -3.48 0.98 5.13; C 2.59 2.52 5.13; C 0.89 -3.50 5.13; Si 0.01 4.33 -4.66; Si 3.75 -2.18 -4.66; Si -3.76 -2.16 -4.66; Si 4.28 -4.49 1.84; Si 5.63 -1.10 -3.06; Si 3.78 -4.35 -3.06; Si 2.15 4.26 4.49; Si -4.76 -0.27 4.49; Si -4.31 4.50 2.02; Si 2.61 -3.99 4.49; Si -3.90 2.74 4.51; Si 4.32 2.01 4.51; Si -0.42 -4.75 4.51; Si 5.64 -3.26 -1.59; Si -5.64 3.26 -1.64; C 5.64 -3.26 2.48; C 0.41 4.76 5.08; C -4.33 -2.02 5.08; C 3.92 -2.74 5.08; C -2.61 4.01 5.12; C 4.78 0.26 5.12; C -2.16 -4.27 5.12; Si 1.90 3.17 -6.19; Si 1.79 -3.23 -6.19; Si -3.70 0.06 -6.19; Si 3.79 0.03 -6.13; Si -1.93 3.27 -6.13; Si -1.87 -3.30 -6.13; Si -0.47 1.76 6.99; Si 1.75 -0.48 6.99; Si -1.29 -1.28 6.99; Co -1.80 1.18 -7.01; Co 1.92 0.96 -7.01; Co -0.12 -2.15 -7.01; Si -3.75 4.33 -4.69; Si -5.65 1.09 -4.69; C 0.00 0.00 7.54; Co 5.64 -3.26 -3.85; Co -5.64 3.25 -3.92; Si 5.64 -3.26 4.41; Si 2.58 2.53 7.02; Si -3.48 0.97 7.02; Si 0.90 -3.50 7.02; Si -1.93 -0.94 -7.81; Si 0.15 2.14 -7.81; Si 1.78 -1.21 -7.81; Co -0.04 4.30 -6.98; Co 3.74 -2.12 -6.98; Co -3.71 -2.19 -6.98; C 0.82 3.01 7.61; C -3.02 -0.80 7.61; C 2.20 -2.22 7.61; C 3.02 0.80 7.65; C -2.20 2.22 7.65; C -0.82 -3.01 7.65; C -5.64 3.25 5.12; Si 0.42 4.76 6.99; Si -4.33 -2.02 6.99; Si 3.92 -2.74 6.99; Si -2.60 3.99 7.02; Si 4.76 0.26 7.02; Si -2.16 -4.25 7.02; Si 7.38 -3.82 1.84; Si -7.38 3.78 2.02; Co 7.52 -4.20 -0.63; Si -7.50 4.30 -0.28; Si 5.64 -3.26 -6.12; Si -3.72 2.17 -7.83; Si 3.74 2.14 -7.83; Si -0.02 -4.31 -7.83; Si -5.64 3.25 -6.19; Co -5.61 1.13 -7.02; Co -3.81 4.34 -7.02; Si 7.51 -4.32 -3.06; C 5.22 -1.50 7.62; C -5.22 1.50 7.63; Si 3.71 -4.30 -7.45; Si 0.00 0.00 9.39; Si 5.69 -1.07 -7.45; Si 2.00 0.77 -9.29; Si -1.67 1.34 -9.29; Si -0.33 -2.12 -9.29; Si -5.64 3.25 7.01; C -4.33 4.49 7.63; C 4.33 -4.50 7.62; Si -7.51 4.35 -4.69; Si 0.76 2.98 9.51; Si 2.20 -2.15 9.51; Si -2.96 -0.83 9.51; Si 2.99 0.85 9.56; Si -2.24 2.17 9.56; Si -0.76 -3.02 9.56; Si 0.25 4.25 -9.25; Si -3.81 -1.91 -9.25; Si 3.55 -2.35 -9.25; C 1.18 1.27 10.13; C -1.69 0.38 10.13; C 0.51 -1.65 10.13; Co 0.56 2.13 -10.21; Co 1.57 -1.55 -10.21; Co -2.12 -0.58 -10.21; C -1.00 3.49 10.09; C 3.52 -0.88 10.09; C -2.53 -2.61 10.09; Si 0.00 0.00 -10.78; Si -3.84 4.27 -9.28; Si -5.66 1.18 -9.28; Si -5.22 1.49 9.51; Si 5.24 -1.48 9.52; Co 5.39 -1.12 -9.59; C 2.13 4.20 10.06; C -4.70 -0.26 10.06; C 2.57 -3.94 10.06; Co 3.72 2.08 -10.26; Co -3.66 2.18 -10.26; Co -0.06 -4.26 -10.26; Co -7.49 4.29 -7.02; C 7.37 -3.77 7.62; C -7.37 3.77 7.63; C 4.35 2.07 10.19; C -3.97 2.73 10.19; C -0.38 -4.80 10.19; Co 3.91 -4.54 -9.59; Si -1.45 3.33 -10.71; Si 3.61 -0.41 -10.71; Si -2.16 -2.92 -10.71; Si -4.32 4.50 9.51; Si 4.30 -4.49 9.52; Si 7.50 -4.40 -7.45; Si 2.08 3.74 -10.76; Si -4.28 -0.08 -10.76; Si 2.20 -3.67 -10.76; C 5.64 -3.26 10.17; Si 5.64 -3.26 -10.53; Si -7.38 3.77 9.51; Si 7.37 -3.80 9.52; Si -7.42 4.30 -9.28; Si -5.64 3.25 -10.88; Co 7.61 -4.11 -9.59"}, "run_times": ["relaxations with the learned potential PET-MAD, which propose the guest's sites, 3 runs (96 to 212 atoms): 112 to 672 s each on 16 vCPUs (AMD EPYC).", "r²SCAN relaxation in our DFT code, 17 runs (96 to 212 atoms): 70 to 2,538 s each on 8 vCPUs (AMD EPYC, Intel Xeon).", "r²SCAN single point, with a search for lower electronic states, in our DFT code, 2 runs (96 atoms): 477 to 2,206 s each on 8 vCPUs (AMD EPYC, Intel Xeon).", "PBEsol stresses of the perfect crystal, for its lattice, in our DFT code (3 atoms): 6 s on 16 vCPUs (AMD EPYC).", "PBEsol single point, with a search for lower electronic states, in our DFT code, 2 runs (96 atoms): 151 to 176 s each on 8 vCPUs (AMD EPYC).", "RPBE stresses of the perfect crystal, for its lattice, in our DFT code (3 atoms): 6 s on 16 vCPUs (AMD EPYC).", "RPBE single point, with a search for lower electronic states, in our DFT code, 2 runs (96 atoms): 163 to 259 s each on 8 vCPUs (AMD EPYC, Intel Xeon).", "r²SCAN single point, with a search for lower electronic states, in our DFT code, 2 runs (212 atoms): 862 to 2,041 s each on 16 vCPUs (AMD EPYC, AMD EPYC 9755).", "r²SCAN single point, with a search for lower electronic states, in our DFT code, 8 runs (212 atoms): 37 to 103 s each on one H200.", "PBEsol single point, with a search for lower electronic states, in our DFT code, 2 runs (212 atoms): 229 to 337 s each on 16 vCPUs (AMD EPYC).", "RPBE single point, with a search for lower electronic states, in our DFT code, 2 runs (212 atoms): 336 to 403 s each on 16 vCPUs (AMD EPYC).", "r²SCAN relaxation in our DFT code, 8 runs (212 atoms): 624 to 3,255 s each on 16 vCPUs (AMD EPYC, Intel Xeon).", "r²SCAN relaxation in our DFT code, 5 runs (212 atoms): 20 to 28 s each on one H200.", "r²SCAN relaxation in our DFT code, 14 runs (212 atoms): 22 to 33 s each on one H100.", "r²SCAN single point, with a search for lower electronic states, in our DFT code, 6 runs (212 atoms): 39 to 59 s each on one H100.", "PBEsol single point, with a search for lower electronic states, in our DFT code, 3 runs (212 atoms): 25 to 59 s each on one H100.", "PBEsol single point, with a search for lower electronic states, in our DFT code (212 atoms): 22 s on one H200.", "RPBE single point, with a search for lower electronic states, in our DFT code, 3 runs (212 atoms): 27 to 49 s each on one H100.", "RPBE single point, with a search for lower electronic states, in our DFT code (212 atoms): 21 s on one H200."]}